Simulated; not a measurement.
{"formula": "Sc4Co2NiGa", "space_group": "R-3m", "property": "electric field gradients and quadrupole couplings", "method": {"name": "r²SCAN", "program": "our DFT code", "known_error": "In our tests on 74 crystals, none a known magnet or with a U, 83 quadrupole couplings lay typically 10% from the measured ones, but small ones can be far off, and in four salts with nearly degenerate d orbitals Fe's Mössbauer splittings were mostly 1.6 to 3 times too large."}, "notes": ["The gradients are for atoms at rest. Vzz is the tensor's principal value of largest size. A coupling is the size of eQVzz/h, for the isotope's tabulated quadrupole moment Q (Stone, IAEA, INDC(NDS)-0833, 2021). A site's number counts its element's sites in the structure's order.", "The gradient at Ni is less sure than the known error says. In our repeats of gradients over 0.3 × 10²¹ V/m² that passed our other checks, our DFT code's and VASP's sizes differed by over a quarter at 17 of 48 sites of Ni and 12 of 44 of Ir, against 4% of all others.", "The gradients are those of the magnetic state, whose order, uneven filling of the orbitals or slight distortion can give a site a gradient or an asymmetry that the structure's symmetry forbids. Where it makes a site's atoms differ, the largest is given. An NQR line leaves out the hyperfine field of that order, which would split it.", "The remaining notes are on the crystal's structure and ground state.", "r²SCAN puts the magnetic metals Cr, Fe and Co too low in energy beside many of their compounds, so one that has been made can seem unstable, most of all where that element is among its competing phases.", "r²SCAN can give a metal moments that are too large, or that the real one lacks, and can choose the wrong order."], "caution": "Some of these results are doubtful; see the notes after them.", "values": {"sites": {"Sc1": {"Vzz_1e21_V_per_m2": -0.12, "asymmetry": 0.0, "isotope": "45Sc", "quadrupole_coupling_size_MHz": 0.658, "highest_NQR_line_MHz": 0.141}, "Sc2": {"Vzz_1e21_V_per_m2": 0.01}, "Co": {"Vzz_1e21_V_per_m2": -0.21, "asymmetry": 0.0, "isotope": "59Co", "quadrupole_coupling_size_MHz": 2.15, "highest_NQR_line_MHz": 0.462}, "Ni": {"Vzz_1e21_V_per_m2": 0.62, "asymmetry": 0.0, "isotope": "61Ni", "quadrupole_coupling_size_MHz": 2.43, "highest_NQR_line_MHz": 1.22}, "Ga": {"Vzz_1e21_V_per_m2": -0.83, "asymmetry": 0.0, "Vzz_axis": "along c (towards a neighbouring Sc)", "isotope": "69Ga", "quadrupole_coupling_size_MHz": 3.44, "highest_NQR_line_MHz": 1.72}}}, "structure": {"cell": {"a": 4.537, "c": 22.268}, "sites": [["Sc", "6c", 0, 0, 0.1215], ["Sc", "6c", 0, 0, 0.3723], ["Co", "6c", 0, 0, 0.2485], ["Ni", "3a", 0, 0, 0], ["Ga", "3b", 0, 0, 0.5]], "relaxed_in": "r²SCAN", "starting_structure": "a calculated one from the Alexandria database"}, "ground_state": {"method": "r²SCAN", "program": "our DFT code", "energy_above_hull_meV_per_atom": 18, "magnetic_order": "ferromagnetic"}, "notes_on_the_results": {"notes": ["By Löwdin's projections, Ga's p orbital along the axis of Vzz holds 1.04 electrons, and the two across it 1.01 each on average. These counts move charge from anions to cations, so they compare only between sites with like neighbours, and to about 0.03 electron. In our tests an imbalance of under 0.2 electron followed the gradient poorly.", "At Sc1, Sc2, Co and Ni, a coarser mesh of k-points may change the gradient by up to a quarter, or by 0.04 × 10²¹ V/m² where it is small.", "At Sc2 the asymmetry comes out as 0.00, and 45Sc's coupling and highest NQR line as 0.027 and 0.006 MHz. Only Vzz is given as a value, and it shows only that the gradient is near zero, since in a metal so small a one may be mostly the k-mesh's noise."]}, "run_times": {"this_property": ["Our DFT code, r²SCAN single point with electric field gradients, 2 runs (8 atoms, spin-polarised): 41 s (1,372 k-points) and 55 s (2,916 k-points) on 16 vCPUs (AMD EPYC).", "Our DFT code, r²SCAN single point (8 atoms, 864 k-points, spin-polarised): 24 s on 16 vCPUs (AMD EPYC).", "Together these used 32 vCPU-minutes."]}}